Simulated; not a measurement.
{"formula": "BaFeOsP2", "space_group": "I-4m2", "property": "band gap", "method": {"name": "HSE06, without phonons or spin–orbit coupling", "program": "dft", "known_error": "In our tests HSE06 closed several narrow gaps, of up to 0.3 eV, and an optical one of 0.75 eV. A zero can also be false where the real crystal has a lower symmetry."}, "notes": ["The run keeps the crystal's symmetry, so it could miss a gap that needs orbitals or charges to order.", "The remaining notes are on the crystal's structure and ground state.", "r²SCAN puts the magnetic metals Cr, Fe and Co too low in energy beside many of their compounds, so one that has been made can seem unstable, most of all where that element is among its competing phases.", "r²SCAN can give a metal moments that are too large, or that the real one lacks, and can choose the wrong order."], "caution": "Some of these results are doubtful; see the notes after them.", "structure": {"cell": {"a": 3.883, "c": 12.814}, "sites": [["Ba", "2a", 0, 0, 0], ["Fe", "2c", 0, 0.5, 0.25], ["Os", "2d", 0, 0.5, 0.75], ["P", "4e", 0, 0, 0.3471]], "relaxed_in": "r²SCAN", "starting_structure": "a calculated one from the Open Quantum Materials Database"}, "values": {"band_gap_eV": 0.0}, "ground_state": {"method": "r²SCAN", "program": "dft", "energy_above_hull_meV_per_atom": 22, "band_gap_eV": 0.0, "band_gap_with_spin_orbit_eV": 0.0, "magnetic_order": "antiferromagnetic"}, "notes_on_the_results": {"notes": ["The moments change markedly in HSE06: one on Fe is 2.88 μB, against 2.01 μB in r²SCAN.", "The remaining notes are on the crystal's structure and ground state.", "Spin–orbit coupling takes the ground state's density of states at the Fermi level from 0.36 to 0.26 per eV per atom."]}, "run_times": {"this_property": ["HSE06 single point with band energies (10 atoms, 90 k-points, bands at 10 k-points, spin-polarised): 30 s on 16 vCPUs (AMD EPYC).", "HSE06 single point (10 atoms, 90 k-points, spin-polarised): 40 s on 16 vCPUs (Intel Xeon).", "Together these used 19 vCPU-minutes."]}}